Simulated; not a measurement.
{"formula": "Cu2CoSn3S8", "space_group": "R-3m", "property": "phonon spectrum", "method": {"name": "harmonic phonons by finite displacements in r²SCAN", "program": "Our DFT code for the forces and phonopy 4.13 for the dynamical matrices, with our own scripts for the force constants, their interpolation and the sums", "known_error": "In our tests of r²SCAN, 11 of 136 crystals with a measured structure had an imaginary mode, and in 7 crystals whose lowest mode was at 20i to 73i cm⁻¹, VASP's lay within 9 cm⁻¹ of it. Those tests had phonopy's usual interpolation, and not this one, which hasn't been tested against measurement. It's least sure for the softest sound waves, which it can make too stiff or too soft, above all in layers, chains or molecules."}, "notes": ["The force constants are from frozen waves at 4 distinct wavevectors, on a superlattice that is at least 14 Å across.", "The electrons are smeared by 0.15 eV, which weakens any anomaly that comes from the Fermi surface.", "The zone's boundary is listed only where a wave doubles the cell.", "The k-points can move a metal's low modes far: in our tests a denser mesh raised one by half in one metal, and made a large imaginary one real in another.", "The spectrum is that of this magnetic state, and weak moments that the real metal lacks could hide an instability.", "A negative frequency is an imaginary one.", "Wavevectors q are in the reciprocal axes of the conventional cell.", "The values leave out spin–orbit coupling.", "The remaining notes are on the crystal's structure and ground state.", "Without a U, r²SCAN can turn an insulating sulfide or selenide with moments into a metal, as r²SCAN did GaV₄S₈ in our tests, though most such metals had no gap in HSE06 either.", "r²SCAN can give a metal moments that are too large, or that the real one lacks, and can choose the wrong order."], "caution": "Some of these results are doubtful; see the notes after them.", "values": {"has_imaginary_modes": true, "most_imaginary_frequency_cm-1": -65, "most_imaginary_at": "q = (0, 1/2, 1)", "highest_frequency_cm-1": 369, "optical_frequencies_at_gamma_cm-1": [7, 7, 69, 75, 75, 95, 95, 101, 103, 137, 137, 137, 137, 177, 177, 179, 219, 219, 227, 230, 236, 236, 238, 242, 242, 266, 271, 271, 271, 295, 310, 310, 319, 319, 323, 327, 327, 359, 366], "frequencies_at_zone_boundary_cm-1": {"q = (0, 1/2, 1)": [-65, 67, 73, 77, 80, 84, 88, 94, 109, 111, 114, 118, 128, 128, 141, 156, 157, 166, 171, 201, 226, 228, 231, 236, 241, 242, 250, 252, 253, 280, 288, 290, 290, 291, 303, 309, 320, 322, 337, 340, 344, 347], "q = (0, 0, 3/2)": [-3, -3, 64, 82, 82, 83, 88, 88, 96, 96, 103, 130, 153, 153, 158, 158, 173, 173, 184, 191, 193, 228, 228, 232, 232, 233, 233, 251, 252, 254, 292, 292, 295, 295, 313, 313, 320, 332, 332, 332, 343, 369], "q = (1/2, 0, 1/2)": [42, 55, 57, 57, 76, 95, 97, 105, 106, 108, 120, 127, 128, 144, 151, 153, 168, 168, 172, 213, 223, 225, 227, 231, 234, 249, 256, 259, 259, 273, 282, 285, 293, 298, 302, 303, 309, 319, 326, 345, 352, 356]}, "dispersion_cm-1": {"(ζ, 0, 0)": {"ζ = 0": [0, 0, 0, 7, 7, 69, 75, 75, 95, 95, 101, 103, 137, 137, 137, 137, 177, 177, 179, 219, 219, 227, 230, 236, 236, 238, 242, 242, 266, 271, 271, 271, 295, 310, 310, 319, 319, 323, 327, 327, 359, 366], "ζ = 3/4*": [19, 66, 67, 71, 79, 81, 93, 94, 97, 99, 107, 117, 137, 146, 152, 164, 167, 170, 176, 193, 212, 226, 228, 232, 237, 243, 246, 251, 255, 266, 283, 286, 296, 299, 306, 312, 320, 322, 323, 341, 349, 361], "ζ = 3/2": [-65, 67, 73, 77, 80, 84, 88, 94, 109, 111, 114, 118, 128, 128, 141, 156, 157, 166, 171, 201, 226, 228, 231, 236, 241, 242, 250, 252, 253, 280, 288, 290, 290, 291, 303, 309, 320, 322, 337, 340, 344, 347]}, "(ζ, ζ, 0)": {"ζ = 0": [0, 0, 0, 7, 7, 69, 75, 75, 95, 95, 101, 103, 137, 137, 137, 137, 177, 177, 179, 219, 219, 227, 230, 236, 236, 238, 242, 242, 266, 271, 271, 271, 295, 310, 310, 319, 319, 323, 327, 327, 359, 366], "ζ = 1/3*": [50, 70, 73, 73, 77, 88, 90, 97, 109, 111, 118, 122, 125, 143, 143, 149, 165, 169, 171, 206, 209, 227, 234, 239, 241, 242, 249, 256, 265, 280, 283, 286, 292, 293, 302, 304, 314, 316, 337, 339, 349, 350], "ζ = 1/2": [-65, 67, 73, 77, 80, 84, 88, 94, 109, 111, 114, 118, 128, 128, 141, 156, 157, 166, 171, 201, 226, 228, 231, 236, 241, 242, 250, 252, 253, 280, 288, 290, 290, 291, 303, 309, 320, 322, 337, 340, 344, 347]}, "(0, 0, ζ)": {"ζ = 0": [0, 0, 0, 7, 7, 69, 75, 75, 95, 95, 101, 103, 137, 137, 137, 137, 177, 177, 179, 219, 219, 227, 230, 236, 236, 238, 242, 242, 266, 271, 271, 271, 295, 310, 310, 319, 319, 323, 327, 327, 359, 366], "ζ = 1/4*": [-14, -14, 26, 31, 31, 69, 76, 76, 95, 95, 99, 105, 136, 136, 139, 139, 176, 176, 180, 220, 220, 228, 228, 235, 236, 236, 241, 241, 266, 270, 272, 272, 295, 309, 309, 319, 319, 323, 327, 327, 360, 366], "ζ = 3/4*": [-5, -5, 67, 68, 68, 74, 80, 80, 93, 96, 96, 112, 141, 141, 151, 151, 171, 171, 180, 208, 224, 224, 224, 235, 235, 236, 237, 237, 262, 266, 278, 278, 302, 304, 304, 318, 318, 325, 329, 329, 356, 366], "ζ = 3/2": [-3, -3, 64, 82, 82, 83, 88, 88, 96, 96, 103, 130, 153, 153, 158, 158, 173, 173, 184, 191, 193, 228, 228, 232, 232, 233, 233, 251, 252, 254, 292, 292, 295, 295, 313, 313, 320, 332, 332, 332, 343, 369]}}, "density_of_states": {"bin_width_cm-1": 20, "percent_of_modes": [1, 1, 2, 7, 9, 7, 5, 5, 8, 1, 3, 10, 9, 4, 8, 9, 5, 5, 1], "percent_imaginary": 0.5}, "mean_frequency_cm-1": null, "zero_point_energy_meV_per_atom": null, "vibrational_entropy_J_per_K_mol_atoms": null, "isochoric_heat_capacity_J_per_K_mol_atoms": null}, "structure": {"cell": {"a": 7.297, "c": 17.676}, "sites": [["Cu", "6c", 0, 0, 0.3844], ["Co", "3a", 0, 0, 0], ["Sn", "9d", 0.5, 0, 0.5], ["S", "6c", 0, 0, 0.2519], ["S", "18h", 0.1548, 0.8452, 0.0791]], "relaxed_in": "r²SCAN", "starting_structure": "a calculated one from the Materials Project"}, "ground_state": {"method": "r²SCAN", "program": "our DFT code", "energy_above_hull_meV_per_atom": 2, "magnetic_order": "ferromagnetic"}, "notes_on_the_results": {"notes": ["For the interpolation, each force constant is shared among its pair's periodic images, with weights that fall as the seventh power of their distance, and the shares are then adjusted to meet Born and Huang's conditions of rotational invariance and zero stress. That leaves the modes at the superlattice's own wavevectors as they were calculated.", "The imaginary modes weren't calculated again with more k-points, although too few can make one where the bands are steep.", "There are imaginary modes at 2 of the 4 wavevectors that were calculated. The lowest calculated mode is 65i cm⁻¹ at q = (0, 1/2, 1). It has 77% of its kinetic energy on S and 19% on Cu. S moves furthest. So in r²SCAN the crystal would distort at 0 K, but that functional can invent such a mode in a magnetic metal. In our test it gave a stable ferromagnet (hcp Co) a mode of about 250i cm⁻¹ in two codes, where PBEsol has a real one at 266 cm⁻¹.", "The sums over the modes don't count as values, since they need every mode to be real. With every imaginary mode, which is 0.5% of all, taken as a real one of the same size, the sums over the zone give a mean frequency of 202 cm⁻¹, a zero-point energy of 37.6 meV per atom, and at 298 K an entropy of 30.5 and a heat capacity of 22.7 J/(K·mol of atoms).", "It's calculated as a metal, without LO–TO splitting, so if the real crystal has a gap, the top of each band of modes may be too low.", "The forces are those of its calculated ferromagnetic order at 0 K.", "The dispersion's lines are in the reciprocal axes of the conventional cell, and run from Γ up to the wave that doubles the primitive cell. A point with * is interpolated, which is least sure for the lowest branches, and can make a real mode imaginary, or an imaginary one real.", "The remaining notes are on the crystal's structure and ground state.", "The Co ions lie on a symmetry axis and, by a rough count from the net moment, may have their d level partly filled. Uniform strains that split it led to no clearly lower state, but no run started from a Jahn–Teller distortion that alternates from ion to ion. So r²SCAN could have missed a gap that needs such a distortion, or an order of the orbitals or charges."]}, "run_times": {"this_property": ["Our DFT code, r²SCAN single point, 48 runs (spin-polarised): from 16 s (14 atoms, 6×6×6 k-mesh) to 2.2 min (28 atoms, 108 k-points) on 16 vCPUs (AMD EPYC), summing to 74 min.", "phonopy, phonon spectrum and thermal properties from given force constants (14 atoms): 1 s on 4 vCPUs (AMD EPYC).", "phonopy, phonon spectrum and thermal properties from given force constants (14 atoms): 2 s on 1 vCPU (Intel Xeon).", "phonopy, phonon density of states from given force constants (14 atoms): 1 s on 1 vCPU (Intel Xeon).", "phonopy, phonon dispersion from given force constants (14 atoms): 1 s on 1 vCPU (Intel Xeon).", "Together these used 20 vCPU-hours."]}}